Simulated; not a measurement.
{"formula": "HfVGe", "space_group": "I4/mmm", "property": "surface energy and work function", "of": {"face": "(1 0 3)", "terminations": ["V, with Ge at 0.33 Å beneath it as cut", "Ge, with Hf at 1.05 Å beneath it as cut"]}, "method": {"name": "r²SCAN on a slab", "program": "dft", "known_error": "In our r²SCAN tests on four faces of Fe and Ni, work functions were 0.25 to 1.0 eV too low, and Fe's mean surface energy matched measurement; other magnets' are untested."}, "notes": ["The slab was started in the crystal's magnetic order, and no other was tried at the face.", "The surface stress is rough: in our test on one face of a metal, it went from 0.8 to 1.9 N/m with the mesh and the thickness.", "The moments are sizes, for each element's outermost atoms, however deep those lie. Each is within a sphere whose radius is about 0.4 of its atom's shortest bond, so a change in that bond at the face changes the value by that alone.", "The slab's two sides differ, so its energy and stress are their means, and any pair of numbers is in the order of the terminations.", "The slab is bare and stoichiometric. A learned potential (PET-OMat) chose its cut and starting positions, from which r²SCAN relaxed it, with its middle held. A reconstruction may have been missed, and no other thickness was tried.", "The values leave out spin–orbit coupling."], "caution": "The crystal's structure or ground state is in some doubt; see the notes after the results.", "structure": {"cell": {"a": 3.724, "c": 14.387}, "sites": [["Hf", "4e", 0, 0, 0.1769], ["V", "4c", 0, 0.5, 0], ["Ge", "4e", 0, 0, 0.3709]], "relaxed_in": "r²SCAN", "starting_structure": "a calculated one from the Materials Project", "slab": {"atoms": 48, "thickness_A": 11.8, "surface_cell": {"a": 3.72, "b": 18.21, "gamma": 90.0}}}, "values": {"mean_surface_energy_J_per_m2": 2.47, "work_function_eV": [4.06, 4.43], "mean_tensile_surface_stress_averaged_over_directions_N_per_m": 2.0, "outer_atoms_move_out_from_slab_middle_A": [{"V": -0.06}, {"Ge": -0.06}], "moment_within_spheres_of_topmost_atoms_μB": [{"V": 2.23}, {"V": 1.4}], "their_moment_within_spheres_in_the_crystal_μB": [{"V": 1.13}, {"V": 1.13}]}, "ground_state": {"method": "r²SCAN", "program": "dft", "energy_above_hull_meV_per_atom": 0, "magnetic_order": "antiferromagnetic"}, "notes_on_the_results": {"notes": ["The cut breaks 17.7 Hf–Ge (2.72 to 2.79 Å), 11.8 Hf–V (3.15 Å), 5.9 Hf–Hf (3.37 Å), 5.9 V–Ge (2.63 Å) and 5.9 V–V (2.63 Å) bonds per nm², for the two new faces together.", "Another cut of this face gives 2.46 J/m².", "The remaining notes are on the crystal's structure and ground state.", "Only some starts reach its moments, and DFT often gives such a metal moments that the real one lacks, so this one's may not be real."]}, "run_times": {"this_property": ["The learned potential PET-OMat, first guess at the structure, which DFT may not use (12 atoms): 14 s on 4 vCPUs (AMD EPYC).", "The learned potential PET-OMat, screening and relaxations of candidate slabs, 3 runs (at most 96 atoms): from 70 s (1 face) to 3.4 min (12 faces) on 16 vCPUs (AMD EPYC), summing to 5.8 min.", "r²SCAN relaxation in a fixed cell, 7 runs (spin-polarised, cell with vacuum): from 27 s (12 atoms, 100 k-points, 4 steps) to 9.0 min (48 atoms, 20 k-points, 6 steps) on 16 vCPUs (AMD EPYC), summing to 38 min.", "r²SCAN single point, 9 runs (spin-polarised): from 34 s (12 atoms, 1,125 k-points) to 6.4 min (48 atoms, 45 k-points, cell with vacuum) on 16 vCPUs (AMD EPYC), summing to 28 min.", "Together these used 19 vCPU-hours.", "These runs were for 6 cuts of its faces together."]}}